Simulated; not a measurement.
{"formula": "ZrTi5", "space_group": "C2/c", "property": "electric field gradients and quadrupole couplings", "method": {"name": "r²SCAN", "program": "dft", "known_error": "In our tests on 74 crystals, none a known magnet or with a U, 83 quadrupole couplings lay typically 10% from the measured ones, but small ones can be far off, and in four salts with nearly degenerate d orbitals Fe's Mössbauer splittings were mostly 1.6 to 3 times too large."}, "notes": ["The gradients are for atoms at rest. Vzz is the tensor's principal value of largest size. A coupling is the size of eQVzz/h, for the isotope's tabulated quadrupole moment Q (Stone, IAEA, INDC(NDS)-0833, 2021). A site's number counts its element's sites in the structure's order.", "The gradients are those of the magnetic state, whose order, uneven filling of the orbitals or slight distortion can give a site a gradient or an asymmetry that the structure's symmetry forbids. Where it makes a site's atoms differ, the largest is given. An NQR line leaves out the hyperfine field of that order, which would split it."], "caution": "Some of these results are doubtful; see the notes after them.", "structure": {"cell": {"a": 7.397, "b": 8.142, "c": 7.373, "beta": 100.89}, "sites": [["Zr", "4e", 0, 0.0836, 0.25], ["Ti", "4e", 0, 0.423, 0.25], ["Ti", "8f", 0.1244, 0.2522, 0.6261], ["Ti", "8f", 0.2391, 0.4136, 1.0018]], "relaxed_in": "r²SCAN", "starting_structure": "a calculated one from the Open Quantum Materials Database"}, "values": {"sites": {"Zr": {"Vzz_1e21_V_per_m2": -4.28, "asymmetry": 0.19, "isotope": "91Zr", "quadrupole_coupling_size_MHz": 18.2, "highest_NQR_line_MHz": 5.42}, "Ti1": {"Vzz_1e21_V_per_m2": -0.87, "asymmetry": 0.43, "Vzz_axis": "towards a neighbouring Ti", "isotope": "49Ti", "quadrupole_coupling_size_MHz": 5.19, "highest_NQR_line_MHz": 1.09}, "Ti2": {"Vzz_1e21_V_per_m2": -1.83, "asymmetry": 0.52, "Vzz_axis": "towards a neighbouring Ti", "isotope": "49Ti", "quadrupole_coupling_size_MHz": 10.9, "highest_NQR_line_MHz": 2.28}, "Ti3": {"Vzz_1e21_V_per_m2": 0.73, "asymmetry": 1.0, "isotope": "49Ti", "quadrupole_coupling_size_MHz": 4.37, "highest_NQR_line_MHz": 0.836}}}, "ground_state": {"method": "r²SCAN", "program": "dft", "energy_above_hull_meV_per_atom": 28, "magnetic_order": "ferrimagnetic", "kind_of_order_is_decided_in_this_method": false}, "notes_on_the_results": {"notes": ["At Zr, a coarser mesh of k-points may change the gradient by up to a quarter, or by 0.04 × 10²¹ V/m² where it is small.", "Where the asymmetry is near 1, Vzz's sign and axis say little.", "The remaining notes are on the crystal's structure and ground state.", "The magnetic order is undecided, since the lowest states are too close to rank with confidence. DFT often gives a metal weak moments that the real one lacks, so this one's may not be real."]}, "run_times": {"this_property": ["r²SCAN single point with electric field gradients, 2 runs (12 atoms, spin-polarised): 41 s (432 k-points) and 93 s (864 k-points) on 16 vCPUs (AMD EPYC)."]}}